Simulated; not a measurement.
{"material": "Sb(0001) on GaN(10−10) (wurtzite structure)", "family": "metal films on covalent crystals", "design": {"metal": "Sb(0001)", "substrate": "GaN(10-10)"}, "interface": "Sb(0001) on GaN(10−10) (wurtzite structure)", "metal_structure": "α-arsenic", "model": "A clean film on a clean face, at 0 K. It is strained to a common cell with at least six of its atoms to a layer, and never to a smaller one or a multiple of that, even where the two lattices match, so it usually meets the face at many different sites. The work of adhesion is the work to part them, or twice the metal's surface energy if that is less. The contact angle follows from it by the Young–Dupré equation.", "method": "r²SCAN+rVV10 with PAW at 450 eV, in the DFT code. The learned potential PET-MAD searched for the face's reconstruction and the film's placing, and DFT relaxed the lowest that it found, with the ceramic's lower half held and the film's outer layers rigid. There is no dipole correction. The metal's surface energy is for the film's own strain, by r²SCAN+rVV10, with its own PAW datasets and a smooth cutoff centred on 300 eV. The crystal was strained in the plane as the film is, and its planes' spacing was relaxed. A slab of eight such planes, with one cell in the plane and so no room to reconstruct, was relaxed along its normal, and counted from that crystal. Left free, its planes had moved sideways by under 0.5 Å. With no strain that method gives 0.29 J/m², against 0.30 at 450 eV in the DFT code. Each material's crystal, the ceramic's surface energy and an insulator's band edges were calculated once beforehand, and aren't among this design's timed runs. The crystals and edges are from the DFT code, and a surface energy whose method isn't given above is from the DFT code.", "check_against_measurements": {"summary": "This method failed its check. The work of adhesion was compared with published wetting, mostly read at second hand. Nearly all is of liquid drops, whose works were divided by 0.78, the median ratio of the liquids' measured tensions to the calculated surface energies. On 27 pairs, changes were 0.65 J/m² off, where 0.45 was allowed and predicting none gives 0.61, and the values were 0.7 J/m² too high on average, perhaps because the measured faces were oxidised. Changes of metal on one crystal were 0.44 off, against 0.70, and changes of crystal 0.92, against 0.36. The angle was not scored, and the height and the barrier are unchecked. Only six of the listed crystals were compared, and no film of Sb, Bi or a compound.", "properties": {}}, "caution": "Some of these results are doubtful; see the notes after them.", "work_of_adhesion_J_per_m2": 0.43, "work_to_part_J_per_m2": 0.54, "work_to_part_before_sides_relax_J_per_m2": 0.76, "work_to_part_by_PET_MAD_J_per_m2": 0.34, "given_back_as_sides_relax_J_per_m2": {"film": 0.1, "ceramic": 0.12}, "contact_angle_degrees": 0, "metal_surface_energy_J_per_m2": 0.22, "ceramic_surface_energy_mean_of_both_faces_J_per_m2": 2.07, "first_layer_above_highest_ceramic_atom_angstrom": 2.54, "first_layer_to_nearest_ceramic_atom": {"Sb–Ga": {"least_angstrom": 2.74, "mean_angstrom": 3.15, "film_atoms": 10, "film_atoms_near_the_least": 5, "near_means_within_angstrom": 0.35}, "Sb–N": {"least_angstrom": 2.24, "mean_angstrom": 3.16, "film_atoms": 10, "film_atoms_near_the_least": 1, "near_means_within_angstrom": 0.35}}, "in_the_top_angstrom_of_a_cell_of_the_bare_face": "2 N and 2 Ga", "area_angstrom2": 147.9, "film_principal_strains": [-0.0324, -0.0579], "angle_as_laid_between_film_shortest_in_plane_bond_and_face_shortest_repeat_degrees": 22.2, "k_mesh": [3, 2, 1], "electron_barrier_with_HSE06_edges_eV": 1.29, "ceramic_HSE06_gap_on_its_mesh_eV": 3.25, "barrier_range_over_the_middle_atoms_eV": 0.36, "barrier_definition": "The bulk's HSE06 conduction edge, lined up on the electrostatic potential at the slab's middle atoms, less the slab's r²SCAN+rVV10 Fermi level. The range is the span of those atoms' line-ups. That span is between single sites of a thin, relaxed slab, and isn't the mean's error. In 173 test designs the innermost atoms alone moved the mean by at most about 0.25 eV.", "bulk_HSE06_and_r2SCAN_edges_seconds_on_16_CPUs": 12, "crystals": ["Sb is indexed in R-3m, with a = 4.328 Å, c = 11.344 Å, as DFT relaxed it. It started from the Crystallography Open Database's entry 9009655, which PET-MAD relaxed first."], "structure_relaxed_by_PET_MAD": {"cell_angstrom": [[-6.352, 5.173, 0.0], [-9.529, -15.518, 0.0], [0.0, 0.0, 29.719]], "elements": ["Ga", "Ga", "Ga", "Ga", "Ga", "Ga", "Ga", "Ga", "Ga", "N", "N", "N", "N", "N", "N", "N", "N", "N", "Ga", "Ga", "Ga", "Ga", "Ga", "Ga", "Ga", "Ga", "Ga", "N", "N", "N", "N", "N", "N", "N", "N", "N", "Ga", "Ga", "Ga", "Ga", "Ga", "Ga", "Ga", "Ga", "Ga", "N", "N", "N", "N", "N", "N", "N", "N", "N", "Ga", "Ga", "Ga", "Ga", "Ga", "Ga", "Ga", "Ga", "Ga", "N", "N", "N", "N", "N", "N", "N", "N", "N", "Ga", "Ga", "Ga", "Ga", "Ga", "Ga", "Ga", "Ga", "Ga", "N", "N", "N", "N", "N", "N", "N", "N", "N", "Ga", "Ga", "Ga", "Ga", "Ga", "Ga", "Ga", "Ga", "Ga", "N", "N", "N", "N", "N", "N", "N", "N", "N", "Sb", "Sb", "Sb", "Sb", "Sb", "Sb", "Sb", "Sb", "Sb", "Sb", "Sb", "Sb", "Sb", "Sb", "Sb", "Sb", "Sb", "Sb", "Sb", "Sb", "Sb", "Sb", "Sb", "Sb", "Sb", "Sb", "Sb", "Sb", "Sb", "Sb", "Sb", "Sb", "Sb", "Sb", "Sb", "Sb", "Sb", "Sb", "Sb", "Sb", "Sb", "Sb", "Sb", "Sb", "Sb", "Sb", "Sb", "Sb", "Sb", "Sb", "Sb", "Sb", "Sb", "Sb", "Sb", "Sb", "Sb", "Sb", "Sb", "Sb"], "positions_angstrom": [[-12.706, -10.187, 5.717], [-9.53, -10.187, 5.717], [-9.53, -5.014, 5.717], [-6.354, -10.187, 5.717], [-6.354, -5.014, 5.717], [-6.354, 0.158, 5.717], [-3.177, -5.014, 5.717], [-3.177, 0.158, 5.717], [-9.53, -15.36, 5.717], [-12.707, -8.393, 5.5], [-9.53, -8.393, 5.5], [-9.53, -3.22, 5.5], [-6.354, -8.393, 5.5], [-6.354, -3.22, 5.5], [-6.354, 1.953, 5.5], [-3.178, -3.22, 5.5], [-3.178, 1.953, 5.5], [-9.53, -13.566, 5.5], [-11.118, -7.775, 6.298], [-7.942, -7.775, 6.298], [-7.942, -2.602, 6.298], [-11.118, -2.602, 6.298], [-4.766, -2.602, 6.298], [-4.766, 2.57, 6.298], [-7.942, 2.57, 6.298], [-11.118, -12.948, 6.298], [-14.295, -7.775, 6.298], [-11.118, -5.833, 6.34], [-7.942, -5.833, 6.34], [-7.942, -0.661, 6.34], [-4.765, -5.833, 6.34], [-4.765, -0.661, 6.34], [-14.294, -11.006, 6.34], [-1.589, -0.661, 6.34], [-11.118, -11.006, 6.34], [-7.942, -11.006, 6.34], [-11.117, -10.337, 8.232], [-7.941, -10.337, 8.232], [-7.941, -5.164, 8.232], [-11.117, -5.164, 8.232], [-4.764, -5.164, 8.232], [-4.764, 0.008, 8.232], [-7.941, 0.008, 8.232], [-1.588, 0.008, 8.232], [-14.293, -10.337, 8.232], [-11.117, -8.388, 8.232], [-7.941, -8.388, 8.232], [-7.941, -3.215, 8.232], [-11.117, -3.215, 8.232], [-4.764, -3.215, 8.232], [-4.764, 1.957, 8.232], [-7.941, 1.957, 8.232], [-11.117, -13.561, 8.232], [-14.293, -8.388, 8.232], [-12.699, -7.746, 9.097], [-9.53, -7.747, 9.095], [-9.534, -2.574, 9.079], [-6.353, -7.747, 9.083], [-6.346, -2.576, 9.078], [-6.353, 2.592, 9.094], [-3.181, -2.576, 9.104], [-12.705, -12.93, 9.108], [-9.53, -12.915, 9.091], [-12.704, -5.802, 9.119], [-9.53, -5.801, 9.114], [-9.526, -0.628, 9.117], [-6.353, -5.803, 9.116], [-6.353, -0.63, 9.112], [-6.341, 4.54, 9.124], [-3.179, -0.629, 9.111], [-12.717, -10.981, 9.118], [-9.532, -10.972, 9.112], [-12.683, -10.366, 10.995], [-9.542, -10.34, 11.032], [-9.546, -5.196, 11.029], [-12.693, -5.186, 11.036], [-6.352, -5.171, 11.035], [-6.351, -0.01, 11.014], [-9.534, 0.012, 11.02], [-3.187, 0.002, 11.014], [-6.365, 5.178, 11.011], [-12.698, -8.42, 11.017], [-9.512, -8.397, 10.992], [-9.552, -3.243, 11.002], [-6.343, -8.411, 10.985], [-6.353, -3.232, 10.964], [-6.381, 1.942, 10.992], [-3.195, -3.22, 11.017], [-3.179, 1.953, 11.01], [-9.51, -13.577, 10.991], [-11.097, -7.673, 11.788], [-7.924, -7.612, 11.661], [-7.946, -2.461, 11.588], [-4.778, -7.605, 11.686], [-4.79, -2.473, 11.779], [-4.784, 2.605, 11.783], [-1.607, -2.438, 11.717], [-11.103, -12.824, 11.78], [-7.93, -12.78, 11.657], [-11.12, -5.824, 11.883], [-7.945, -5.786, 11.868], [-7.939, -0.645, 11.852], [-4.756, -5.781, 11.862], [-4.77, -0.62, 11.871], [-14.299, -11.026, 11.924], [-1.592, -0.584, 11.821], [-11.129, -10.964, 11.845], [-7.949, -10.96, 11.845], [-17.719, -12.168, 14.523], [-13.271, -6.296, 14.63], [-17.157, -7.871, 14.522], [-20.976, -9.282, 14.326], [-8.938, -0.503, 14.504], [-12.689, -2.16, 14.593], [-16.734, -3.553, 14.579], [-13.898, -10.212, 14.059], [-12.015, 2.011, 14.56], [-9.589, -4.648, 14.445], [-20.081, -11.523, 15.979], [-15.737, -5.87, 15.999], [-19.585, -7.27, 15.866], [-16.879, -14.301, 16.218], [-11.268, -0.218, 16.202], [-15.115, -1.715, 16.066], [-12.572, -8.457, 16.388], [-16.156, -10.164, 15.869], [-8.087, -2.778, 16.076], [-11.84, -4.343, 16.226], [-15.568, -12.278, 18.927], [-11.121, -6.588, 18.927], [-14.932, -8.14, 18.927], [-18.744, -9.692, 18.927], [-6.674, -0.898, 18.927], [-10.486, -2.45, 18.927], [-14.297, -4.002, 18.927], [-18.108, -5.554, 18.927], [-9.85, 1.688, 18.927], [-13.662, 0.136, 18.927], [-17.897, -11.933, 20.438], [-13.45, -6.243, 20.438], [-17.262, -7.795, 20.438], [-21.073, -9.347, 20.438], [-9.003, -0.553, 20.438], [-12.815, -2.105, 20.438], [-16.626, -3.657, 20.438], [-14.085, -10.381, 20.438], [-12.18, 2.033, 20.438], [-9.638, -4.691, 20.438], [-20.226, -11.588, 22.709], [-15.779, -5.898, 22.709], [-19.591, -7.45, 22.709], [-17.05, -14.175, 22.709], [-11.332, -0.208, 22.709], [-15.144, -1.76, 22.709], [-12.603, -8.485, 22.709], [-16.414, -10.036, 22.709], [-8.156, -2.795, 22.709], [-11.968, -4.346, 22.709], [-15.568, -12.278, 24.219], [-11.121, -6.588, 24.219], [-14.932, -8.14, 24.219], [-18.744, -9.692, 24.219], [-6.674, -0.898, 24.219], [-10.486, -2.45, 24.219], [-14.297, -4.002, 24.219], [-18.108, -5.554, 24.219], [-9.85, 1.688, 24.219], [-13.662, 0.136, 24.219]]}, "structure_relaxed_by_DFT": {"cell_angstrom": [[-6.352, 5.173, 0.0], [-9.529, -15.518, 0.0], [0.0, 0.0, 29.719]], "elements": ["Ga", "Ga", "Ga", "Ga", "Ga", "Ga", "Ga", "Ga", "Ga", "N", "N", "N", "N", "N", "N", "N", "N", "N", "Ga", "Ga", "Ga", "Ga", "Ga", "Ga", "Ga", "Ga", "Ga", "N", "N", "N", "N", "N", "N", "N", "N", "N", "Ga", "Ga", "Ga", "Ga", "Ga", "Ga", "Ga", "Ga", "Ga", "N", "N", "N", "N", "N", "N", "N", "N", "N", "Ga", "Ga", "Ga", "Ga", "Ga", "Ga", "Ga", "Ga", "Ga", "N", "N", "N", "N", "N", "N", "N", "N", "N", "Ga", "Ga", "Ga", "Ga", "Ga", "Ga", "Ga", "Ga", "Ga", "N", "N", "N", "N", "N", "N", "N", "N", "N", "Ga", "Ga", "Ga", "Ga", "Ga", "Ga", "Ga", "Ga", "Ga", "N", "N", "N", "N", "N", "N", "N", "N", "N", "Sb", "Sb", "Sb", "Sb", "Sb", "Sb", "Sb", "Sb", "Sb", "Sb", "Sb", "Sb", "Sb", "Sb", "Sb", "Sb", "Sb", "Sb", "Sb", "Sb", "Sb", "Sb", "Sb", "Sb", "Sb", "Sb", "Sb", "Sb", "Sb", "Sb", "Sb", "Sb", "Sb", "Sb", "Sb", "Sb", "Sb", "Sb", "Sb", "Sb", "Sb", "Sb", "Sb", "Sb", "Sb", "Sb", "Sb", "Sb", "Sb", "Sb", "Sb", "Sb", "Sb", "Sb", "Sb", "Sb", "Sb", "Sb", "Sb", "Sb"], "positions_angstrom": [[-12.706, -10.187, 5.717], [-9.53, -10.187, 5.717], [-9.53, -5.014, 5.717], [-6.354, -10.187, 5.717], [-6.354, -5.014, 5.717], [-6.354, 0.158, 5.717], [-3.177, -5.014, 5.717], [-3.177, 0.158, 5.717], [-9.53, -15.36, 5.717], [-12.707, -8.393, 5.5], [-9.53, -8.393, 5.5], [-9.53, -3.22, 5.5], [-6.354, -8.393, 5.5], [-6.354, -3.22, 5.5], [-6.354, 1.953, 5.5], [-3.178, -3.22, 5.5], [-3.178, 1.953, 5.5], [-9.53, -13.566, 5.5], [-11.118, -7.775, 6.298], [-7.942, -7.775, 6.298], [-7.942, -2.602, 6.298], [-11.118, -2.602, 6.298], [-4.766, -2.602, 6.298], [-4.766, 2.57, 6.298], [-7.942, 2.57, 6.298], [-11.118, -12.948, 6.298], [-14.295, -7.775, 6.298], [-11.118, -5.833, 6.34], [-7.942, -5.833, 6.34], [-7.942, -0.661, 6.34], [-4.765, -5.833, 6.34], [-4.765, -0.661, 6.34], [-14.294, -11.006, 6.34], [-1.589, -0.661, 6.34], [-11.118, -11.006, 6.34], [-7.942, -11.006, 6.34], [-11.117, -10.337, 8.232], [-7.941, -10.337, 8.232], [-7.941, -5.164, 8.232], [-11.117, -5.164, 8.232], [-4.764, -5.164, 8.232], [-4.764, 0.008, 8.232], [-7.941, 0.008, 8.232], [-1.588, 0.008, 8.232], [-14.293, -10.337, 8.232], [-11.117, -8.388, 8.232], [-7.941, -8.388, 8.232], [-7.941, -3.215, 8.232], [-11.117, -3.215, 8.232], [-4.764, -3.215, 8.232], [-4.764, 1.957, 8.232], [-7.941, 1.957, 8.232], [-11.117, -13.561, 8.232], [-14.293, -8.388, 8.232], [-12.701, -7.748, 9.108], [-9.535, -7.752, 9.095], [-9.535, -2.576, 9.082], [-6.352, -7.752, 9.084], [-6.345, -2.576, 9.085], [-6.352, 2.588, 9.102], [-3.182, -2.578, 9.11], [-12.708, -12.936, 9.116], [-9.527, -12.919, 9.101], [-12.704, -5.805, 9.106], [-9.529, -5.805, 9.103], [-9.527, -0.631, 9.107], [-6.353, -5.807, 9.106], [-6.353, -0.631, 9.104], [-6.339, 4.536, 9.117], [-3.178, -0.632, 9.102], [-12.718, -10.988, 9.108], [-9.532, -10.977, 9.098], [-12.679, -10.374, 10.984], [-9.534, -10.362, 11.024], [-9.551, -5.207, 11.025], [-12.7, -5.208, 11.038], [-6.356, -5.183, 11.033], [-6.351, -0.013, 11.017], [-9.54, 0.002, 11.023], [-3.185, -0.002, 11.016], [-6.363, 5.174, 11.0], [-12.692, -8.43, 10.992], [-9.521, -8.415, 10.972], [-9.556, -3.254, 10.984], [-6.349, -8.429, 10.972], [-6.359, -3.244, 10.957], [-6.383, 1.938, 10.981], [-3.204, -3.231, 11.005], [-3.187, 1.948, 11.004], [-9.511, -13.584, 10.976], [-11.098, -7.695, 11.804], [-7.934, -7.628, 11.629], [-7.952, -2.474, 11.592], [-4.786, -7.628, 11.691], [-4.798, -2.494, 11.797], [-4.793, 2.576, 11.835], [-1.616, -2.454, 11.714], [-11.103, -12.835, 11.769], [-7.925, -12.83, 11.73], [-11.12, -5.843, 11.854], [-7.95, -5.811, 11.842], [-7.941, -0.658, 11.824], [-4.762, -5.804, 11.833], [-4.767, -0.642, 11.837], [-14.298, -11.031, 11.927], [-1.585, -0.602, 11.797], [-11.127, -10.979, 11.818], [-7.952, -10.989, 11.829], [-17.712, -12.151, 14.489], [-13.265, -6.276, 14.664], [-17.192, -7.856, 14.493], [-20.932, -9.264, 14.297], [-8.9, -0.516, 14.558], [-12.63, -2.169, 14.639], [-16.791, -3.578, 14.548], [-13.989, -10.063, 13.919], [-11.947, 1.983, 14.528], [-9.597, -4.632, 14.499], [-20.051, -11.507, 15.944], [-15.749, -5.866, 15.961], [-19.619, -7.12, 15.728], [-16.807, -14.272, 16.168], [-11.221, -0.219, 16.233], [-15.111, -1.746, 16.007], [-12.649, -8.503, 16.378], [-16.167, -10.128, 15.828], [-8.011, -2.79, 16.07], [-11.839, -4.356, 16.298], [-15.541, -12.264, 18.795], [-11.094, -6.574, 18.795], [-14.906, -8.126, 18.795], [-18.717, -9.677, 18.795], [-6.648, -0.884, 18.795], [-10.459, -2.436, 18.795], [-14.27, -3.987, 18.795], [-18.082, -5.539, 18.795], [-9.824, 1.703, 18.795], [-13.635, 0.151, 18.795], [-17.87, -11.919, 20.306], [-13.423, -6.229, 20.306], [-17.235, -7.781, 20.306], [-21.046, -9.332, 20.306], [-8.977, -0.539, 20.306], [-12.788, -2.091, 20.306], [-16.6, -3.642, 20.306], [-14.059, -10.367, 20.306], [-12.153, 2.047, 20.306], [-9.612, -4.677, 20.306], [-20.199, -11.574, 22.577], [-15.753, -5.884, 22.577], [-19.564, -7.436, 22.577], [-17.023, -14.16, 22.577], [-11.306, -0.194, 22.577], [-15.117, -1.746, 22.577], [-12.576, -8.47, 22.577], [-16.388, -10.022, 22.577], [-8.13, -2.78, 22.577], [-11.941, -4.332, 22.577], [-15.541, -12.264, 24.087], [-11.094, -6.574, 24.087], [-14.906, -8.126, 24.087], [-18.717, -9.677, 24.087], [-6.648, -0.884, 24.087], [-10.459, -2.436, 24.087], [-14.27, -3.987, 24.087], [-18.082, -5.539, 24.087], [-9.824, 1.703, 24.087], [-13.635, 0.151, 24.087]]}, "work_of_adhesion_is_capped": "The calculated work to part is larger than the metal's own work of cohesion, so the work of adhesion is the latter. The work to part is the interface's, and a margin of under about 0.1 J/m² doesn't settle which would break first.", "notes_on_the_results": {"warnings": ["To fit the cell, the film's area is reduced by over 5%. The metal's surface energy is that strained film's. The comparison with measurements used unstrained ones, so it doesn't test this one.", "The work to part, the contact angle and any cap on the work of adhesion are the strained film's too. A thick film or a drop would shed the strain, and its values would need a less strained cell."]}, "run_times": ["search of a film's placings with PET-MAD (168 atoms): 102 s on 16 vCPUs (AMD EPYC).", "r²SCAN+rVV10 relaxation of a slab, 5 runs (60 to 168 atoms): 108 to 1,283 s each on 16 vCPUs (AMD EPYC, Intel Xeon).", "r²SCAN+rVV10 levels of a slab (168 atoms): 203 s on 16 vCPUs (Intel Xeon).", "r²SCAN+rVV10 relaxation of a metal's crystal and slab, 4 runs (8 atoms): 15 to 58 s each on 16 vCPUs (AMD EPYC, Intel Xeon)."]}